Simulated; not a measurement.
{"formula": "AlTeS3", "space_group": "P2_1/c", "property": "refractive index and optical absorption", "method": {"name": "r²SCAN+rVV10 by independent particles, moved to HSE06's gap, without excitons, local fields, phonons or spin–orbit coupling", "program": "dft", "known_error": "In our tests on 54 crystals with direct gaps over 1.2 eV, it missed the refractive index measured below the gap by 3% on average, while Abbe numbers were about a quarter too high, and absorption near the edge was often only half the measured."}, "notes": ["Local fields would lower the index and the absorption most for light polarised perpendicular to its chains. If p, d or f levels of Te form a band edge, spin–orbit coupling mixes them, which can shrink the spread between polarisations.", "Coordinates of k are in the reciprocal axes of the conventional cell."], "caution": "Some of these results are doubtful; see the notes after them.", "values": {"refractive_index_at_long_wavelengths": 3.75, "electronic_permittivity": 15.9, "refractive_index_at_589_nm": 2.4, "refractive_index_at_589_nm_by_polarisation": {"at 51° from a": 1.32, "along b": 2.93, "at 25° from c": 2.94}, "birefringence_at_long_wavelengths": 2.93, "birefringence_at_589_nm": 1.618, "abbe_number": null, "onset_of_direct_absorption_at_1_per_μm_eV": 0.78, "onset_above_band_gap_eV": 0.02, "onset_of_direct_absorption_at_10_per_μm_eV": 0.8, "direct_absorption_at_589_nm_per_μm": 17, "efficiency_of_an_ideal_solar_cell_0.5_μm_thick_by_direct_absorption_percent": 24.6}, "structure": {"cell": {"a": 6.879, "b": 11.787, "c": 6.838, "beta": 115.53}, "sites": [["Al", "4e", 0.0996, 0.2252, 0.4592], ["Te", "4e", 0.2455, 0.5145, 0.6794], ["S", "4e", 0.1209, 0.7399, 0.8814], ["S", "4e", 0.2486, 0.0487, 0.5126], ["S", "4e", 0.381, 0.1494, 0.0758]], "relaxed_in": "r²SCAN+rVV10", "starting_structure": "a calculated one from the Alexandria database"}, "ground_state": {"method": "r²SCAN+rVV10", "program": "dft", "energy_above_hull_meV_per_atom": 67, "magnetic_order": "none"}, "notes_on_the_results": {"notes": ["Every transition is moved up by 0.30 eV, which makes the least direct gap 0.78 eV, as in HSE06. That is also its band gap, to within 0.02 eV.", "The transition across r²SCAN+rVV10's least direct gap, at a point near k = (0.29, 0.1, −0.3), is allowed: its Kane energy 2|p|²/m is 2.73 eV, as a mean over polarisations.", "Some polarisation reaches 1 per μm at 0.78 eV, and at 0.89 eV all of them do, a spread of 0.11 eV. The first polarisation lies at 57° from a and the last at 30° from c, 88° apart.", "Up to 8 eV, the mean ε₂, smoothed by 0.1 eV, has peaks of 32 at 0.9 eV, 8.9 at 3.6 eV and 8.4 at 7.7 eV.", "Light of 589 nm lies above the direct gap, so the index there is the real part of a complex one, which we haven't tested and which can change fast with the wavelength. The mean index rises by 0.2524 from 656 to 486 nm, for an Abbe number of 5.5, which doesn't count, since the crystal absorbs at or near those wavelengths.", "The mean indices, the absorption, its onsets and the efficiency are from n and k averaged over the three principal polarisations, whose permittivities are the eigenvalues of the complex tensor. The electronic permittivity is the mean of those eigenvalues in the static limit, and so needn't be the mean index squared. At 589 nm the three polarisations have indices of 1.32, 2.93 and 2.94, and coefficients 4πk/λ of 41, 4.1 and 6.0 per μm. The onsets that are given for single polarisations are for linear ones, which needn't be these. Where the polarisations differ much, a real film or powder can be far from their mean, depending on its grains' size and orientation. Strong transitions at lower photon energies push at least one polarisation's ε₁ near or below zero there. Local fields and those transitions' lifetimes would move and weaken that resonance, so the values at this wavelength are only rough.", "Sunlight (AM1.5G) offers 57.1 mA/cm² above the band gap of 0.76 eV, of which a film 500 nm thick on a mirror, with no reflection at its front, absorbs 55.9. With only the radiative loss of a perfect absorber with that gap, a film's efficiency would be 24.6%.", "The onsets share the error of HSE06's gap. In our tests on 27 semiconductors to which it gave under 1 eV, HSE06 missed the measured gap by 0.2 eV on average.", "The remaining notes are on the crystal's structure and ground state.", "In r²SCAN+rVV10, a gap as narrow as this crystal's is often half the real one, or less."]}, "run_times": {"this_property": ["HSE06 single point with band energies (20 atoms, 32 k-points, bands at 3 k-points): 25 s on 32 vCPUs (AMD EPYC).", "r²SCAN+rVV10 single point with independent-particle optics (20 atoms, 60 k-points, 30-point k-mesh for the optics, 165 bands, k·p interpolation between the k-points): 36 s on 16 vCPUs (AMD EPYC).", "r²SCAN+rVV10 single point with independent-particle optics (20 atoms, 60 k-points, 1 k-point for the optics, 26 empty bands): 18 s on 16 vCPUs (AMD EPYC).", "Together these used 28 vCPU-minutes."]}}